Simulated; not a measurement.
{"formula": "K3LiAuO4", "space_group": "C2/c", "property": "electric field gradients and quadrupole couplings", "method": {"name": "r²SCAN", "program": "dft", "known_error": "These runs use the DFT code's usual PAW data, as the ground state did."}, "notes": ["The gradients are for atoms at rest. Vzz is the tensor's principal value of largest size. A coupling is the size of eQVzz/h, for the isotope's tabulated quadrupole moment Q (Stone, IAEA, INDC(NDS)-0833, 2021). A site's number counts its element's sites in the structure's order.", "Spin–orbit coupling is left out, which can move the gradients at and beside Au. In our tests it moved some heavy elements' by next to nothing, and Bi's in Bi₂Se₃ by over half.", "The gradients are those of the magnetic state, whose order, uneven filling of the orbitals or slight distortion can give a site a gradient or an asymmetry that the structure's symmetry forbids. Where it makes a site's atoms differ, the largest is given. An NQR line leaves out the hyperfine field of that order, which would split it.", "The remaining notes are on the crystal's structure and ground state.", "Without a U, r²SCAN can turn an insulating oxide or halide with moments into a metal.", "r²SCAN can give a metal moments that are too large, or that the real one lacks, and can choose the wrong order."], "caution": "Some of these results are doubtful; see the notes after them.", "values": {"sites": {"K1": {"Vzz_1e21_V_per_m2": -2.09, "asymmetry": 0.15, "isotope": "39K", "quadrupole_coupling_size_MHz": 3.04, "highest_NQR_line_MHz": 1.53}, "K2": {"Vzz_1e21_V_per_m2": 2.16, "asymmetry": 0.71, "isotope": "39K", "quadrupole_coupling_size_MHz": 3.15, "highest_NQR_line_MHz": 1.7}, "Li": {"Vzz_1e21_V_per_m2": -0.1, "asymmetry": 0.91, "isotope": "7Li", "quadrupole_coupling_size_MHz": 0.095, "highest_NQR_line_MHz": 0.053}, "Au": {"Vzz_1e21_V_per_m2": 41.0, "asymmetry": 0.18, "Vzz_axis": "at 85° to its shortest bond (to O)", "isotope": "197Au", "quadrupole_coupling_size_MHz": 543, "highest_NQR_line_MHz": 273}, "O1": {"Vzz_1e21_V_per_m2": 11.1, "asymmetry": 0.87, "isotope": "17O", "quadrupole_coupling_size_MHz": 6.85, "highest_NQR_line_MHz": 1.85}, "O2": {"Vzz_1e21_V_per_m2": -11.8, "asymmetry": 0.93, "isotope": "17O", "quadrupole_coupling_size_MHz": 7.29, "highest_NQR_line_MHz": 1.95}}}, "structure": {"cell": {"a": 10.827, "b": 9.52, "c": 5.887, "beta": 104.56}, "sites": [["K", "4e", 0, 0.0954, 0.25], ["K", "8f", 0.1527, 0.4089, 0.4792], ["Li", "4e", 0, 0.7719, 0.25], ["Au", "4c", 0.25, 0.25, 0], ["O", "8f", 0.0845, 0.3241, 0.0305], ["O", "8f", 0.1553, 0.1352, 0.73]], "relaxed_in": "r²SCAN", "starting_structure": "a calculated one from the Open Quantum Materials Database"}, "ground_state": {"method": "r²SCAN", "program": "dft", "energy_above_hull_meV_per_atom": 21, "magnetic_order": "ferromagnetic"}, "notes_on_the_results": {"notes": ["By Löwdin's projections in the DFT code, Au's d orbitals hold 8.90 electrons, and dxy + dx²−y² − (dxz + dyz)/2 − dz² is −0.56, with z along the axis of Vzz. These counts move charge from anions to cations, so they compare only between sites with like neighbours, and to about 0.03 electron. A positive imbalance makes Vzz more positive, but uneven p orbitals, which aren't counted, often outweigh it.", "The gradient at Au is less sure than the known error says. Those of linear gold(I) were 11 to 38% too small, and those of square-planar gold(III) up to 1.9 mm/s off, most of all where the measured one is near zero.", "At K1, K2, Li, O1 and O2, a coarser mesh of k-points may change the gradient by up to a quarter, or by 0.04 × 10²¹ V/m² where it is small.", "Where the asymmetry is near 1, Vzz's sign and axis say little."]}, "run_times": {"this_property": ["r²SCAN single point with electric field gradients (18 atoms, 726 k-points, spin-polarised): 5.2 min on 16 vCPUs (Intel Xeon).", "r²SCAN single point with electric field gradients on a coarser k-mesh as a check (18 atoms, 324 k-points, spin-polarised): 76 s on 16 vCPUs (Intel Xeon).", "r²SCAN single point (18 atoms, 360 k-points, spin-polarised): 1.9 min on 16 vCPUs (Intel Xeon).", "Together these used 2.2 vCPU-hours."]}}